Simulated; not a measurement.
{"formula": "Bi3Mn4O12(NO3)", "space_group": "P312", "property": "relaxed structure and formation energy", "method": {"name": "r²SCAN+U+rVV10 (U = 1.7 eV on Mn)", "program": "dft", "known_error": "On oxides and halides with a U in our tests, it missed measured formation enthalpies by 0.03 eV per atom and volumes by 2% on average. Its competing phases and elements may have used any of our builds. Put on one zero, their energies agreed within 0.13 meV per atom in nine of ten, but about one magnetic run in fifty ended in another state."}, "notes": ["A learned potential took the relaxation's first steps, and DFT finished it. No distortion of lower symmetry was looked for, except any that an order of spins or orbitals brings, so the crystal may be unstable against one.", "The values with spin–orbit coupling rest on a further run, with no atom moved and the spins started along c. All the others leave it out. In our tests on four compounds of Pb, formation energies lay 0.12 eV per atom below measured enthalpies on average without the coupling, and 0.03 below with it.", "The hull is built from a list of measured and predicted phases of these elements, in the same method. Most of those were relaxed by a learned potential and then loosely by DFT, which in a few left the potential's cell as it was.", "The energies of the metals with a U, and of O₂, F₂ and Cl₂, each have a shift that is fitted to measured formation enthalpies.", "A label such as Bi1 counts that element's sites, in the structure's order.", "The relaxed crystal is itself among the listed phases, one from the Materials Project.", "Its gap is called direct or indirect in the zone of the magnetic cell, which is twice as large as the crystal's primitive cell and folds its bands.", "In our tests on oxides, the gap in r²SCAN with a U missed measured ones by 0.5 eV on average, and was about as often too wide as too narrow.", "With spin–orbit coupling a gap in r²SCAN+U+rVV10 is usually too narrow, so it needn't be nearer the real one than the gap without.", "r²SCAN+U+rVV10 can choose the wrong magnetic order, or give one to a crystal that really has none."], "caution": "Some of these results are doubtful; see the notes after them.", "values": {"formation_energy_eV_per_atom": -1.532, "energy_above_hull_meV_per_atom": 0, "band_gap_eV": 1.58, "gap_is_direct": true, "least_direct_gap_eV": 1.58, "density_g_per_cm3": 6.58, "volume_Å3_per_atom": 12.08, "magnetic_order": "antiferromagnetic", "kind_of_order_is_decided_in_this_method": true, "net_moment_μB_per_formula_unit": 0.0, "formation_energy_with_spin_orbit_eV_per_atom": -1.472, "band_gap_with_spin_orbit_eV": 1.46, "dimensions_of_bonding": 2, "is_polar": false, "nearest_neighbours_Å": {"N–O": 1.25, "Mn–O": 1.85, "Bi–O": 2.12}, "neighbours": {"Bi1": "6 O at 2.35 Å [BiO₆ octahedron, angles 87 to 93°]", "Bi2": "3 O at 2.12 Å [BiO₃ trigonal pyramid]", "Mn1 and Mn2": "6 O at 1.85 to 1.93 Å [MnO₆ octahedron, angles 81 to 95°]", "N": "3 O at 1.25 Å", "O1": "1 N at 1.25 Å", "O2 and O3": "2 Mn at 1.85 to 1.93 Å (96 to 101° apart) and 1 Bi at 2.12 to 2.35 Å"}, "shortest_distances_of_other_pairs_Å": {"Mn–Mn": 2.86, "Bi–Mn": 3.62, "Bi–Bi": 3.74}, "lowest_mixture_of_other_formulas": [{"formula": "Bi3Mn3O11", "space_group": "Pn-3", "share_of_atoms": 0.528, "formation_energy_eV_per_atom": -1.662, "structure_is_by_analogy": true}, {"formula": "MnO2", "space_group": "P4_2/mnm", "share_of_atoms": 0.242, "formation_energy_eV_per_atom": -1.849, "structure_is_from": "the Materials Project"}, {"formula": "BiO(NO3)", "space_group": "Pcca", "share_of_atoms": 0.224, "formation_energy_eV_per_atom": -0.85, "structure_is_by_analogy": true}, {"formula": "N2", "share_of_atoms": 0.006}], "energy_above_that_mixture_meV_per_atom": -17}, "structure": {"cell": {"a": 4.961, "c": 13.038}, "sites": [["Bi", "1a", 0, 0, 0], ["Bi", "2g", 0, 0, 0.3565], ["Mn", "2h", "1/3", "2/3", 0.1862], ["Mn", "2i", "2/3", "1/3", 0.1866], ["N", "1d", "1/3", "2/3", 0.5], ["O", "3k", 0.4792, 0.5208, 0.5], ["O", "6l", 0.0008, 0.3634, 0.7297], ["O", "6l", 0.3763, 0.0003, 0.1093]], "relaxed_in": "r²SCAN+U+rVV10 (U = 1.7 eV on Mn)", "before_relaxation": {"source": "a calculated one from the Materials Project", "space_group": "P3", "cell": {"a": 5.031, "c": 13.332}, "sites": [["Bi", "1a", 0, 0, 0], ["Bi", "1a", 0, 0, 0.2959], ["Bi", "1a", 0, 0, 0.6484], ["Mn", "1b", "1/3", "2/3", 0.4636], ["Mn", "1b", "1/3", "2/3", 0.8317], ["Mn", "1c", "2/3", "1/3", 0.4632], ["Mn", "1c", "2/3", "1/3", 0.8321], ["N", "1b", "1/3", "2/3", 0.1441], ["O", "3d", 0.0006, 0.3664, 0.3802], ["O", "3d", 0.0006, 0.6348, 0.9146], ["O", "3d", 0.042, 0.5224, 0.144], ["O", "3d", 0.3754, 0.3752, 0.5393], ["O", "3d", 0.3765, 0.0003, 0.7556]]}}, "notes_on_the_results": {"notes": ["The crystal's relaxation began in space group P3 with 23 atoms in the primitive cell, and ended within 0.03 Å of the higher symmetry of space group P312.", "Through its 6 O, Bi1 shares corners with 12 Mn. Through its 3 O, Bi2 shares corners with 6 Mn. Through its 6 O, each Mn shares edges with 3 Mn, and corners with 6 Bi. Through its 3 O, N shares no corner.", "The strongest bonds, judged by their lengths, form layers and separate NO₃ groups, and the shortest contact between those is O–O at 2.79 Å. That joins two of one kind of part, and not parts of different kinds.", "The formation energy is relative to rhombohedral Bi, Mn's fitted energy, N₂ molecules and O₂'s fitted energy.", "No other structure of this formula was found to lie lower.", "Occupations of the d shells' natural orbitals, out of 1 for each spin, with U = 1.7 eV on Mn: Mn1, majority 0.99 × 3, 0.48 × 2 and minority 0.33, 0.32, 0.14, 0.13 × 2; Mn2, majority 0.99 × 3, 0.48 × 2 and minority 0.33, 0.32, 0.14, 0.13 × 2.", "Its band edges weren't searched for again with spin–orbit coupling, so its gap with that may be too wide."]}, "run_times": {"relaxation_and_ground_state": ["The learned potential PET-OMat, first guess at the structure, which DFT may not use (23 atoms): 10 s on 4 vCPUs (AMD EPYC).", "r²SCAN+U+rVV10 single point, 21 runs (spin-polarised): from 7 s (23 atoms, 72 k-points, light settings) to 32 s (46 atoms, 36 k-points, light settings) on 16 vCPUs (AMD EPYC), summing to 5.5 min.", "r²SCAN+U+rVV10 single point (23 atoms, 50 k-points, light settings): 15 s on 4 vCPUs (AMD EPYC).", "r²SCAN+U+rVV10 relaxation, 7 runs (spin-polarised): from 25 s (23 atoms, 144 k-points, 2 steps) to 2.4 min (46 atoms, 128 k-points, 2 steps) on 16 vCPUs (AMD EPYC), summing to 6.3 min.", "r²SCAN+U+rVV10 single point with band energies, 4 runs (46 atoms, spin-polarised): from 32 s (16 k-points, bands at 10 k-points) to 3.8 min (128 k-points, bands at 106 k-points) on 16 vCPUs (AMD EPYC), summing to 8.8 min.", "r²SCAN+U+rVV10+SOC single point with band energies (46 atoms, 16 k-points, bands at 10 k-points): 10 min on 16 vCPUs (AMD EPYC).", "Together these used 8.2 vCPU-hours."]}}